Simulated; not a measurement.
{"formula": "W5Si3", "space_group": "I4/mcm", "property": "dilute substitutional solute", "of": {"solute": "In"}, "method": {"name": "r²SCAN supercell, relaxed in a fixed cell and corrected for its strain", "program": "dft", "known_error": "In pure non-magnetic metals, plain r²SCAN missed 22 measured heats of solution by 0.13 eV on average and up to 0.5, 32 changes of volume by 0.6 Å³ and up to 3.8, with transition metals' the worst, and 18 bindings with a vacancy by 0.07 eV and up to 0.2, and all three heats at saturation were 0.3 to 0.7 eV too high; no compound was checked."}, "notes": ["One atom of In took the place of one of Si or W in a supercell of 48 atoms that repeats every 9.6 Å, and the atoms were relaxed in the fixed cell. Each of four unlike sites was calculated.", "No site between the atoms was calculated. Each relaxation kept its starting symmetry, so a lower form with less would have been missed. Zero-point motion and the entropy of vibrations are left out.", "An element's sites are numbered in the order in which the structure lists them.", "The values leave out spin–orbit coupling."], "values": {"replaces": "Si", "site": ["Si", "8h", 0.1678, 0.6678, 0], "heat_of_solution_from_its_element_eV": 2.24, "chemical_potential_of_the_replaced_atom_for_that_heat_from_its_element_eV": -0.47, "heat_of_solution_at_saturation_eV": 2.24, "change_of_volume_Å3_per_solute_atom": 8.3}, "structure": {"cell": {"a": 9.618, "c": 4.941}, "sites": [["W", "4b", 0, 0.5, 0.25], ["W", "16k", 0.0755, 0.2236, 0], ["Si", "4a", 0, 0, 0.25], ["Si", "8h", 0.1678, 0.6678, 0]], "relaxed_in": "r²SCAN", "starting_structure": "a calculated one from the Materials Project"}, "ground_state": {"method": "r²SCAN", "program": "dft", "energy_above_hull_meV_per_atom": 20, "magnetic_order": "none"}, "notes_on_the_results": {"notes": ["Its heat of solution on Si2 is 2.24 eV, counted from tetragonal In (space group I4/mmm). That is for the growth of the host that favours the solute most, with a chemical potential, counted from the element at 0 K, of −0.47 eV for Si, in equilibrium with solid W₂Si from OQMD. It would be 2.58 eV on W2, 2.92 eV on Si1 and 3.22 eV on W1, in the growth that favours each. None of the compounds of In that were calculated would form first in that growth, so the heat at saturation is the same. The higher that is, the less dissolves. The host lies 20 meV per atom above its competing phases, which set the chemical potentials. Its own atoms' are on average that much higher, and one element's may be several times that, which would shift the heats.", "Relaxing moves the nearest atoms: 10 W by 0.05 to 0.17 Å outwards. By the cell's stress and the host's bulk modulus, each atom of In would swell the crystal by 8.3 Å³, or 58% of a mean atom's volume. For the fixed cell's strain, 0.06 eV has been taken off its energy there. No moment was put on the solute."]}, "run_times": {"this_property": ["Choice of a supercell: 3 s on 16 vCPUs (AMD EPYC).", "r²SCAN single point, 11 runs: from 30 s (48 atoms, 3×3×3 k-mesh, spin-polarised) to 2.8 min (48 atoms, 200 k-points) on 16 vCPUs (AMD EPYC), summing to 12 min.", "r²SCAN relaxation in a fixed cell, 8 runs (48 atoms, 3×3×3 k-mesh): from 21 s (4 steps) to 37 s (6 steps) on 16 vCPUs (AMD EPYC), summing to 3.9 min.", "Together these used 4.2 vCPU-hours.", "Its runs, timed or not, include those on the perfect crystal, but not any shared ones behind its elements' energies and its competing phases."]}}